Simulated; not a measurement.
{"formula": "Ba2MgZn3Si4", "space_group": "P-4m2", "property": "plasma frequency and Fermi velocity", "method": {"name": "r²SCAN", "program": "The DFT code and BoltzTraP2 26.3.1", "known_error": "In our tests on 28 metals, its plasma frequencies missed the measured ones by 13% in the median and were mostly too high, most of all in the magnets Fe and FeSn, at 1.7 and 2.6 times the measured."}, "notes": ["BoltzTraP2 interpolated the bands from 4356 irreducible k-points. The sums over the Fermi surface are at 300 K, without spin–orbit coupling. The plasma frequency is Drude's, unscreened. All electrons are taken to have one mean free path λ, which isn't calculated. Correlations that make electrons heavier are left out."], "structure": {"cell": {"a": 4.446, "c": 10.802}, "sites": [["Ba", "2g", 0, 0.5, 0.2558], ["Mg", "1a", 0, 0, 0], ["Zn", "1b", 0.5, 0.5, 0], ["Zn", "2g", 0, 0.5, 0.6255], ["Si", "1c", 0.5, 0.5, 0.5], ["Si", "1d", 0, 0, 0.5], ["Si", "2g", 0, 0.5, 0.862]], "relaxed_in": "r²SCAN", "starting_structure": "a calculated one from the Alexandria database"}, "values": {"plasma_frequency_eV": 4.36, "rms_fermi_velocity_1e5_m_per_s": 8.74, "resistivity_times_mean_free_path_1e-16_ohm_m2": 24.6, "lowest_plasma_frequency_eV": 1.36, "highest_plasma_frequency_eV": 5.25, "resistivity_times_mean_free_path_along_best_axis_1e-16_ohm_m2": 17.2, "resistivity_times_mean_free_path_along_worst_axis_1e-16_ohm_m2": 166}, "ground_state": {"method": "r²SCAN", "program": "dft", "energy_above_hull_meV_per_atom": 53, "magnetic_order": "none"}, "notes_on_the_results": {"notes": ["The plasma frequency is 5.25 eV in the ab plane and 1.36 along c, with a root mean square of 4.36. On their own k-mesh, these sums have 0.20 states per eV and atom at the Fermi level.", "The resistivity times λ is 17.2 × 10⁻¹⁶ Ω m² in the ab plane and 166 along c, with a harmonic mean of 24.6."]}, "run_times": {"this_property": ["r²SCAN single point with band energies (10 atoms, 200 k-points, bands at 50 k-points): 18 s on 4 vCPUs (AMD EPYC).", "r²SCAN single point with band energies, 11 runs (10 atoms, 200 k-points): from 12 s (bands at 105 k-points) to 68 s (bands at 2,178 k-points) on 16 vCPUs (AMD EPYC), summing to 6.1 min.", "BoltzTraP2, band interpolation and Boltzmann transport, 5 runs (10 atoms, 6 bands): from 5 s (50 irreducible k-points) to 24 s (1,560 irreducible k-points) on 4 vCPUs (AMD EPYC), summing to 52 s.", "BoltzTraP2, band interpolation and Boltzmann transport (10 atoms, 6 bands, 4,356 irreducible k-points): 3.2 min on 32 vCPUs (AMD EPYC).", "Together these used 3.4 vCPU-hours."]}}